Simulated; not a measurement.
{"series": "Ir adatoms at steps of Ni", "what_changes": "the step", "about": "These values are gathered from the members' own records, and the series may have further members that aren't given here. A pair of members is compared in the methods that have both. The methods disagree on it if two put it in opposite orders, each by more than any stated margin, and it's otherwise too close to tell if one is within that margin. Signs are counted likewise. A percentage is null where the mean size is within the margin. Agreement between methods doesn't show that they're right.", "quantities": [{"quantity": "barrier for hopping along the step's foot, in eV", "methods_and_checks": ["Plane-wave PAW in the DFT code. Sites and paths were searched on a learned potential that was corrected to each member's first method, and were converged in every semilocal one, while any hybrid's values are single points. The steps lie only four to six rows apart, and wider terraces weren't tried. That, the slab's thinness and its k-mesh can each move a small value by a large part of itself. A barrier for hopping is the highest saddle on the lowest route that was found from the adatom's lowest site to a copy of it, less that site's energy. Against 5 measured barriers along steps, r²SCAN+rVV10's median error is 35% (0.27 eV), and against 10 measured Ehrlich–Schwoebel barriers it is 0.15 eV (120% of their mean size), with 0.68 eV the worst. PBEsol's are 39% and 136%, and RPBE's 30% and 98%. Always guessing the median measured value would err by 18% and 0.05 eV (44%), so both miss our marks. It was noticed afterwards that one measured descent probably counts from a trap at the step's brink. Counted so, r²SCAN+rVV10's median error falls to 0.10 eV (85%), which still misses. Real steps have kinks, at which descent can be easier."], "members": [{"member": "a B step (with a triangular microfacet) of Ni(111)", "note": "Its own record lists a doubt, and the adatom is only metastable on the surface.", "RPBE": 0.589, "r²SCAN+rVV10": 0.66}, {"member": "a close-packed step of Ni(100)", "note": "Its own record lists a doubt, and the adatom is only metastable on the surface.", "RPBE": 0.538, "r²SCAN+rVV10": 0.638}, {"member": "an A step (with a square microfacet) of Ni(111)", "RPBE": 0.626, "r²SCAN+rVV10": 0.695}], "agreement": {"margin": 0.02, "r²SCAN+rVV10 against RPBE": {"on_each_member's_sign": {"agree": 3, "disagree": 0}, "on_each_pair's_order": {"agree": 3, "disagree": 0}, "mean_difference": 0.08, "mean_absolute_difference_as_percent_of_the_mean_size": 13.7, "mean_absolute_difference_in_changes_between_members_as_percent_of_their_mean_size": 35.2}}}, {"quantity": "Ehrlich–Schwoebel barrier, by a hop, in eV", "methods_and_checks": ["Plane-wave PAW in the DFT code. Sites and paths were searched on a learned potential that was corrected to each member's first method, and were converged in every semilocal one, while any hybrid's values are single points. The steps lie only four to six rows apart, and wider terraces weren't tried. That, the slab's thinness and its k-mesh can each move a small value by a large part of itself. An Ehrlich–Schwoebel barrier is the descent's saddle less that of the terrace's hop. Against 5 measured barriers along steps, r²SCAN+rVV10's median error is 35% (0.27 eV), and against 10 measured Ehrlich–Schwoebel barriers it is 0.15 eV (120% of their mean size), with 0.68 eV the worst. PBEsol's are 39% and 136%, and RPBE's 30% and 98%. Always guessing the median measured value would err by 18% and 0.05 eV (44%), so both miss our marks. It was noticed afterwards that one measured descent probably counts from a trap at the step's brink. Counted so, r²SCAN+rVV10's median error falls to 0.10 eV (85%), which still misses. Real steps have kinks, at which descent can be easier."], "members": [{"member": "a B step (with a triangular microfacet) of Ni(111)", "note": "Its own record lists a doubt, and the adatom is only metastable on the surface.", "RPBE": 0.675}, {"member": "a close-packed step of Ni(100)", "note": "Its own record lists a doubt, and the adatom is only metastable on the surface.", "RPBE": 0.383, "r²SCAN+rVV10": 0.767}, {"member": "an A step (with a square microfacet) of Ni(111)", "RPBE": 0.651}]}, {"quantity": "energy at the step's foot, from the terrace, in eV", "methods_and_checks": ["Plane-wave PAW in the DFT code. Sites and paths were searched on a learned potential that was corrected to each member's first method, and were converged in every semilocal one, while any hybrid's values are single points. The steps lie only four to six rows apart, and wider terraces weren't tried. That, the slab's thinness and its k-mesh can each move a small value by a large part of itself. It is negative where the step's foot binds the adatom more strongly than the terrace does. It wasn't checked against measurements."], "members": [{"member": "a B step (with a triangular microfacet) of Ni(111)", "note": "Its own record lists a doubt, and the adatom is only metastable on the surface.", "RPBE": -1.104, "r²SCAN+rVV10": -1.384}, {"member": "a close-packed step of Ni(100)", "note": "Its own record lists a doubt, and the adatom is only metastable on the surface.", "RPBE": -0.366, "r²SCAN+rVV10": -0.383}, {"member": "an A step (with a square microfacet) of Ni(111)", "RPBE": -1.255, "r²SCAN+rVV10": -1.462}], "agreement": {"margin": 0.02, "r²SCAN+rVV10 against RPBE": {"on_each_member's_sign": {"agree": 3, "disagree": 0}, "on_each_pair's_order": {"agree": 3, "disagree": 0}, "mean_difference": -0.168, "mean_absolute_difference_as_percent_of_the_mean_size": 18.5, "mean_absolute_difference_in_changes_between_members_as_percent_of_their_mean_size": 29.6}}}, {"quantity": "adsorption energy at the step's foot, in eV", "methods_and_checks": ["Plane-wave PAW in the DFT code. Sites and paths were searched on a learned potential that was corrected to each member's first method, and were converged in every semilocal one, while any hybrid's values are single points. The steps lie only four to six rows apart, and wider terraces weren't tried. That, the slab's thinness and its k-mesh can each move a small value by a large part of itself. An adsorption energy is from the clean slab and the free atom, and is negative where the atom binds. Against 26 measured adsorption energies of metal atoms, nearly all on metals, r²SCAN+rVV10's median error is 26% (0.53 eV; always guessing the measured median gives 15%), and it binds too strongly in 21. That misses our mark of 10%."], "members": [{"member": "a B step (with a triangular microfacet) of Ni(111)", "note": "Its own record lists a doubt, and the adatom is only metastable on the surface.", "RPBE": -5.503, "r²SCAN+rVV10": -6.47}, {"member": "a close-packed step of Ni(100)", "note": "Its own record lists a doubt, and the adatom is only metastable on the surface.", "RPBE": -5.653, "r²SCAN+rVV10": -6.595}, {"member": "an A step (with a square microfacet) of Ni(111)", "RPBE": -5.662, "r²SCAN+rVV10": -6.611}], "agreement": {"margin": 0.02, "r²SCAN+rVV10 against RPBE": {"on_each_member's_sign": {"agree": 3, "disagree": 0}, "on_each_pair's_order": {"agree": 2, "disagree": 0, "too_close_to_tell": 1}, "mean_difference": -0.953, "mean_absolute_difference_as_percent_of_the_mean_size": 17.0, "mean_absolute_difference_in_changes_between_members_as_percent_of_their_mean_size": 15.7}}}, {"quantity": "Ehrlich–Schwoebel barrier, by exchange, in eV", "methods_and_checks": ["Plane-wave PAW in the DFT code. Sites and paths were searched on a learned potential that was corrected to each member's first method, and were converged in every semilocal one, while any hybrid's values are single points. The steps lie only four to six rows apart, and wider terraces weren't tried. That, the slab's thinness and its k-mesh can each move a small value by a large part of itself. An Ehrlich–Schwoebel barrier is the descent's saddle less that of the terrace's hop. Against 5 measured barriers along steps, r²SCAN+rVV10's median error is 35% (0.27 eV), and against 10 measured Ehrlich–Schwoebel barriers it is 0.15 eV (120% of their mean size), with 0.68 eV the worst. PBEsol's are 39% and 136%, and RPBE's 30% and 98%. Always guessing the median measured value would err by 18% and 0.05 eV (44%), so both miss our marks. It was noticed afterwards that one measured descent probably counts from a trap at the step's brink. Counted so, r²SCAN+rVV10's median error falls to 0.10 eV (85%), which still misses. Real steps have kinks, at which descent can be easier."], "members": [{"member": "a close-packed step of Ni(100)", "note": "Its own record lists a doubt, and the adatom is only metastable on the surface.", "RPBE": -0.399, "r²SCAN+rVV10": -0.27}, {"member": "an A step (with a square microfacet) of Ni(111)", "RPBE": -0.158}]}]}